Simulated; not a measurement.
{"formula": "ZrGe2", "space_group": "Cmcm", "property": "lattice thermal conductivity", "of": {"temperature_K": 300}, "method": {"name": "the phonons' Boltzmann equation with three-phonon, four-phonon and isotope scattering but none by electrons, and wave-like tunnelling between branches, on forces from r²SCAN", "program": "The DFT code, phono3py 4.13 and FourPhonon 1.3, with our own scripts for the force constants", "known_error": "In our test on six metals, against the lattice's part in published calculations that have the electrons' scattering, three came within 15% and three were about 2 to 4 times too high, and four carbides and nitrides that we checked for their high values were 4 to 9 times too high."}, "notes": ["The conductivity is a mean over directions, for the perfect lattice as it is at 0 K, whether or not that survives to this temperature.", "The force constants were fitted to the forces in 156 randomly displaced supercells, without the long-range forces of Born charges, which need a gap.", "In r²SCAN the crystal has no gap, or one of under 0.1 eV. Heat that electrons carry, which is most of a good metal's, is left out, and so is their scattering of phonons. In our test, InAs, InSb and black phosphorus, whose calculated gaps are under 0.1 eV, came within 13% of their measured conductivities. Cu, TiC and θ-TaN came within 15% of the lattice's part in published calculations that have that scattering, but W was 4 times as high. Al was about 2 to 3.5 times as high as published even without it.", "The strongest bonds set the cubic forces' share, which says little of a loosely held atom.", "The carriers' medians are weighted by the heat that each mode carries, and that of the free path needn't be the product of the other two. These medians follow whichever modes still carry the heat, so more scattering can raise them.", "The carriers' speed along a direction is only its part that way, and the figures that name no direction are of the mean.", "Branches are counted from the lowest at each wavevector.", "The phonons' mesh has 2,550 wavevectors, and a listed mode's share of the heat is that of all its equivalent wavevectors together. The modes nearest Γ also stand for the longer waves that the mesh misses, so their shares, and those of the lowest frequencies, depend on the mesh.", "Tunnelling between branches is in the conductivity, and is left out of the shares of the heat and of the medians. Tunnelling isn't calculated again for any figure in grains, with one isotope or without four-phonon scattering.", "The grains' walls are taken to scatter every phonon.", "The heat capacity and the diffusivity too are the vibrations' alone.", "The supercells' electrons are smeared by 0.2 eV, which weakens any anomaly that comes from the Fermi surface.", "Wavevectors q are in the reciprocal axes of the conventional cell."], "structure": {"cell": {"a": 3.815, "b": 15.235, "c": 3.77}, "sites": [["Zr", "4c", 0, 0.1062, 0.25], ["Ge", "4c", 0, 0.4425, 0.25], ["Ge", "4c", 0, 0.7496, 0.25]], "relaxed_in": "r²SCAN", "starting_structure": "a measured one from the Crystallography Open Database"}, "values": {"conductivity_W_per_m_K": 14, "conductivity_by_axis_W_per_m_K": {"a": 17, "b": 6.7, "c": 19}, "isotopically_pure_conductivity_W_per_m_K": 16, "conductivity_in_100_nm_grains_W_per_m_K": 10, "lattice_thermal_diffusivity_mm2_per_s": 6.6, "isochoric_heat_capacity_MJ_per_m3_K": 2.14, "heat_carriers": {"median_free_path_nm": 24, "median_speed_km_per_s": 2.6, "median_lifetime_ps": 10, "percent_of_heat_capacity_that_carries_half_the_heat": 5.5}, "heat_carriers_along_the_best_direction": {"median_speed_km_per_s": 1.9, "median_lifetime_ps": 9.3, "percent_of_heat_capacity_that_carries_half_the_heat": 4.9}, "heat_carriers_along_the_worst_direction": {"median_speed_km_per_s": 2.1, "median_lifetime_ps": 16, "percent_of_heat_capacity_that_carries_half_the_heat": 0.47}, "frequency_below_which_heat_is_carried_cm-1": {"50%": 113, "90%": 171}, "percent_of_heat_by_frequency_cm-1": {"0 to 40": 15, "40 to 60": 9, "60 to 80": 9, "80 to 100": 10, "100 to 120": 13, "120 to 140": 16, "140 to 160": 14, "160 to 180": 7, "180 to 200": 4, "over 200": 3}, "percent_of_heat_by_branch": {"1": 14, "2": 14, "3": 22, "4": 10, "5": 8, "6": 7, "7 to 18": 25}, "modes_that_carry_the_most_heat": [{"branch": 3, "at": "q = (0, 1/5, 0)", "equivalent_wavevectors": 2, "frequency_cm-1": 22, "speed_km_per_s": 5.0, "lifetime_ps": 240, "percent_of_heat": 1.9}, {"branch": 3, "at": "q = (0, 0, 1/17)", "equivalent_wavevectors": 2, "frequency_cm-1": 30, "speed_km_per_s": 5.7, "lifetime_ps": 110, "percent_of_heat": 1.5}, {"branch": 3, "at": "q = (1/15, 0, 0)", "equivalent_wavevectors": 2, "frequency_cm-1": 31, "speed_km_per_s": 5.3, "lifetime_ps": 110, "percent_of_heat": 1.4}, {"branch": 3, "at": "q = (0, 1/5, 1/17)", "equivalent_wavevectors": 4, "frequency_cm-1": 37, "speed_km_per_s": 5.4, "lifetime_ps": 50, "percent_of_heat": 1.0}, {"branch": 3, "at": "q = (1/15, 1/5, 0)", "equivalent_wavevectors": 4, "frequency_cm-1": 39, "speed_km_per_s": 5.3, "lifetime_ps": 43, "percent_of_heat": 0.9}, {"branch": 3, "at": "q = (1/15, 1/5, 1/17)", "equivalent_wavevectors": 8, "frequency_cm-1": 52, "speed_km_per_s": 5.7, "lifetime_ps": 20, "percent_of_heat": 0.8}, {"branch": 1, "at": "q = (0, 1/5, 1/17)", "equivalent_wavevectors": 4, "frequency_cm-1": 22, "speed_km_per_s": 3.2, "lifetime_ps": 110, "percent_of_heat": 0.8}, {"branch": 1, "at": "q = (1/15, 0, 1/17)", "equivalent_wavevectors": 4, "frequency_cm-1": 23, "speed_km_per_s": 2.9, "lifetime_ps": 120, "percent_of_heat": 0.8}], "heat_capacity_weighted_anharmonic_linewidth_percent_of_frequency": 0.58, "cubic_forces_at_classical_thermal_displacements_percent_of_harmonic": 15, "four_phonon_percent_of_heat_carrying_phonons_scattering": 9, "tunnelling_percent_of_conductivity": 1}, "ground_state": {"method": "r²SCAN", "program": "dft", "energy_above_hull_meV_per_atom": 0, "magnetic_order": "none"}, "notes_on_the_results": {"notes": ["The conductivity would be 12% higher without four-phonon scattering, and 3% lower in the relaxation-time approximation.", "Our own correction for the longest sound waves, which phono3py's mesh samples poorly, gives 5% of the conductivity.", "A separate calculation of its harmonic spectrum, by frozen waves, found no imaginary mode at its own wavevectors."]}, "run_times": {"this_property": ["Drawing of randomly displaced supercells: 1 s on 4 vCPUs (Intel Xeon).", "r²SCAN single point, 154 runs: from 7 s (18 atoms, 60 k-points) to 82 s (30 atoms, 56 k-points) on 16 vCPUs, summing to 60 min.", "r²SCAN single point, 6 runs (18 atoms, 45 k-points): 23 to 26 s each on 4 vCPUs (AMD EPYC), summing to 2.5 min.", "phono3py and FourPhonon, phonon Boltzmann transport with three-phonon scattering and randomly sampled four-phonon processes, after a fit of force constants to given forces (6 atoms, 2,550 three-phonon q-points): 7.7 min on 16 vCPUs (Intel Xeon).", "Together these used 18 vCPU-hours."]}}